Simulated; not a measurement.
{"formula": "CsYZn2Cl8", "space_group": "R-3", "property": "spin–orbit splittings at the band edges", "method": {"name": "r²SCAN with spin–orbit coupling", "program": "our DFT code", "known_error": "In our tests on 11 semiconductors with no atom heavier than tellurium, r²SCAN's split-off energies were typically 5% under the measured ones (in Carrier and Wei, arXiv:cond-mat/0403409), while its gaps are usually too narrow, and its spin splittings have had only one test against measurement (Sakano et al., arXiv:1205.3005)."}, "notes": ["The bands, and so the gap, were made self-consistent with spin–orbit coupling, with no atom moved.", "The crystal has an inversion, which with time reversal keeps every level twofold, so no band's spins are split.", "Coordinates of k are in the reciprocal axes of the conventional cell.", "The remaining notes are on the crystal's structure and ground state.", "The gap of a halide in r²SCAN+rVV10 is typically 25 to 35% too narrow, by our tests."], "caution": "The crystal's structure or ground state is in some doubt; see the notes after the results.", "structure": {"cell": {"a": 6.371, "c": 27.597}, "sites": [["Cs", "3a", 0, 0, 0], ["Y", "3b", 0, 0, 0.5], ["Zn", "6c", 0, 0, 0.2521], ["Cl", "6c", 0, 0, 0.3312], ["Cl", "18f", 0.0078, 0.343, 0.5552]], "relaxed_in": "r²SCAN+rVV10", "starting_structure": "a calculated one from the Alexandria database"}, "values": {"r²SCAN_gap_without_the_coupling_eV": 4.3, "r²SCAN_gap_with_the_coupling_eV": 4.28, "valence_top_at": "Γ", "conduction_bottom_at": "zone-boundary point k = (0, 0.5, 1)", "valence_spin_splitting_meV": 0, "valence_spin_splitting_coefficient_α_eV_Å": 0, "conduction_spin_splitting_meV": 0, "conduction_spin_splitting_coefficient_α_eV_Å": 0}, "ground_state": {"method": "r²SCAN+rVV10", "program": "our DFT code", "energy_above_hull_meV_per_atom": 26, "magnetic_order": "none"}, "repeats": [{"of": "a study of the band edges with spin–orbit coupling", "report": ["VASP calculated the crystal again in r²SCAN with spin–orbit coupling, self-consistently and with no atom moved. VASP's levels were taken at the k-points of our DFT code's edges. The bands without the coupling are our DFT code's.", "Band gap with the coupling: 4.29 eV, indirect, from Γ to the zone-boundary point k = (0, 0.5, 1). Here k is in the reciprocal axes of the conventional cell.", "Without the coupling, neither edge is a threefold level that lies clear of the other bands, so no split-off energy is given.", "The crystal has an inversion, which with time reversal keeps every level twofold, so no band's spins are split."]}], "notes_on_the_results": {"notes": ["Without the coupling, neither edge is a threefold level that lies clear of the other bands, so no split-off energy is given.", "The remaining notes are on the crystal's structure and ground state.", "The crystal's relaxation moved far from the starting structure."]}, "run_times": {"this_property": ["Our DFT code, r²SCAN single point, 2 runs (12 atoms): 10 s (32 k-points) and 22 s (196 k-points) on 4 vCPUs (Intel Xeon).", "Our DFT code, r²SCAN single point with band energies, 3 runs (12 atoms, 32 k-points): from 11 s (bands at 15 k-points) to 24 s (bands at 52 k-points) on 4 vCPUs (Intel Xeon), summing to 58 s.", "Our DFT code, r²SCAN+SOC single point with band energies (12 atoms, 32 k-points, with a search for the band edges over many further k-points): 6 s on 16 vCPUs (AMD EPYC).", "Together these used 7.6 vCPU-minutes."]}}